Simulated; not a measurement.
{"formula": "KPmO2", "space_group": "R-3m", "property": "band gap", "method": {"name": "HSE06, without phonons or spin–orbit coupling", "program": "our DFT code", "known_error": "In our tests on crystals other than halides to which it gave 4 to 6 eV, HSE06 missed 14 measured band gaps by 0.4 eV on average, nearly always too narrow, and 28 edges of absorption by as much, either way."}, "notes": ["Real 4f levels can lie within the gap, and absorb light below it.", "Coordinates of k are in the reciprocal axes of the conventional cell.", "The remaining notes are on the crystal's structure and ground state.", "Pm is calculated as trivalent, with its 4f electrons held in the core, so their moment and levels are left out. Its PAW file is pslibrary's, regenerated with an added f projector that was set by agreement with VASP."], "caution": "The crystal's structure or ground state is in some doubt; see the notes after the results.", "values": {"band_gap_eV": 5.21, "gap_type": "indirect", "valence_top_at": "Γ", "conduction_bottom_at": "zone-boundary point k = (0, 0.5, 1)", "least_direct_gap_eV": 5.32, "least_direct_gap_at": "zone-boundary point k = (0, 0.5, 1)"}, "structure": {"cell": {"a": 3.59, "c": 18.695}, "sites": [["K", "3a", 0, 0, 0], ["Pm", "3b", 0, 0, 0.5], ["O", "6c", 0, 0, 0.2306]], "relaxed_in": "r²SCAN", "starting_structure": "a calculated one from the Alexandria database"}, "ground_state": {"method": "r²SCAN", "program": "our DFT code", "energy_above_hull_meV_per_atom": 0, "band_gap_eV": 4.19, "magnetic_order_without_4f_moments": "none"}, "notes_on_the_results": {"notes": ["The remaining notes are on the crystal's structure and ground state.", "Learned potentials relaxed some other structures of this formula and put them higher, and DFT didn't calculate them, so one may still be lower."]}, "run_times": {"this_property": ["Our DFT code, HSE06 single point with band energies (4 atoms, 81 k-points, bands at 5 k-points): 20 s on 16 vCPUs (Intel Xeon)."]}}